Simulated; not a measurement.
{"material": "amorphous SiO₂/largely crystalline HfO₂ with an oxide layer of 75% Nd and 25% Dy", "family": "dipole layers between amorphous silica and largely crystalline hafnia", "design": {"dopant": "Dy", "codopant": "Nd", "share": 75}, "added_cations_1e14_per_cm2": {"Dy": 1.81, "Nd": 5.44}, "method": "Learned potentials made this structure. NEP89 quenched the two films, and PET-MAD relaxed them, and then, with every mass set to 25 u, melted the middle of the stack at 5000 K, held it at 3200 K for 4.5 ps, cooled it to 1400 K in 9 ps and then to 100 K, and relaxed it. r²SCAN in our DFT code at 500 eV (PAW, Γ point, dipole correction) then relaxed it for up to 12 steps, towards 0.12 eV/Å. Atoms tagged 0 stayed where the potentials put them, and those tagged 2 moved as one body. The undoped stacks' and crystalline oxides' values were calculated beforehand in our DFT code, with the same PAW files. A threshold shift is the vacuum step of a blank, which is the same stack with a layer of HfO₂, less this stack's. The learned potential is poor for open 4f shells, so it melted Y in place of Dy, and only the DFT relaxation tells the two apart. There Dy is trivalent, with its 4f electrons held in the core, so their levels are left out of the gap. The learned potential is poor for open 4f shells, so it melted La in place of Nd, and only the DFT relaxation tells the two apart. There Nd is trivalent, with its 4f electrons held in the core, so their levels are left out of the gap.", "check_against_measurements": "This method missed its check: for six elements, differences between mean shifts were 0.32 V off, where 0.25 was allowed and predicting no change gives 0.44. That supports a large change's direction, and not its size. The other quantities are unchecked. Measured with Dy alone, in other stacks: about −0.25 V from a 1 nm cap, of which an unknown share reached the interface (Van Elshocht et al., Journal of Vacuum Science and Technology B 27, 209, 2009). No measured shift was compared for Nd.", "limits": "There is no silicon channel, gate metal or fixed charge, and the layer was put at the interface by hand. The potentials have no explicit long-range electrostatics. PET-MAD's energies favour large dipoles more than r²SCAN's do, so it probably exaggerates differences between layers. The slab's free faces can set its gap. The melt's height is fixed by an assumed volume for each oxide, which the added thickness mostly repeats.", "note": "This is one small glass. Its step scatters from glass to glass by 0.6 to 1.2 V, depending on the layer, so only the mean of many is a prediction. A state's shares are as our DFT code divides it among the atoms, and another division would give other shares.", "caution": "Some of these results are doubtful; see the notes after them.", "zero_of_the_shifts": "The blank only adds HfO₂ to HfO₂, which should shift nothing, yet its vacuum step lies 0.26 ± 0.05 V from that of the stack with no layer, for an unknown cause. So the zero of these shifts is unsure by about that much, and those from the blank were mostly more negative than the measured ones.", "threshold_shift_of_all_cells_V": {"mean": -0.584, "standard_error": 0.072, "cells": 128, "mean_from_the_stack_with_no_layer": -0.319}, "r2SCAN": {"vacuum_step_hafnia_less_silica_eV": -1.202, "slab_gap_eV": 4.483, "highest_filled_state_shares": {"Si": 0.0, "O": 0.95, "Hf": 0.04, "Nd": 0.0, "Dy": 0.0}, "lowest_empty_state_shares": {"Si": 0.04, "O": 0.57, "Hf": 0.05, "Nd": 0.26, "Dy": 0.09}, "threshold_shift_V": -0.278, "largest_force_left_eV_per_angstrom": 0.452, "dopants": {"Dy": {"effective_coordination_number": 5.26, "oxygen_bond_angstrom": 2.235, "share_of_its_oxygens_on_Si": 0.42, "share_of_its_oxygens_on_Hf": 0.5}, "Nd": {"effective_coordination_number": 4.89, "oxygen_bond_angstrom": 2.346, "share_of_its_oxygens_on_Si": 0.45, "share_of_its_oxygens_on_Hf": 0.41}}, "Si_O_Si_bridges": 43, "oxygens_on_one_Si": 10, "O_O_bonds": 0}, "structure_from_the_learned_potentials": {"cell_angstrom": [10.5, 10.5, 29.0], "elements": "Si O Si O O O O O O Si O O Si O O O Si O O O Si O O O Si O O O O O Si O Si Si Si Si Si Si O O O O O Si Si O O O Si O O Si O Si Si O O Si O Si O O O O Si O O O O O Si O O Hf O O O O O O O O Hf Hf O Hf O O Hf O O O O O O O O O Hf Hf Hf Hf Hf Hf Hf O Hf O O O O O Hf Hf Hf Hf O O O Hf O O O Hf O O O Hf O O O O O Hf Hf O O O O Hf O Hf O O O O O Nd O O Nd Nd O O Nd Nd Dy O O O Dy O O Nd", "tags": "00101001100001000111111100000101000011100011011011010110011001000110111021122122111211212121211222121211122111121121221122221122221212211212122111111111111111111111", "positions_angstrom": [[4.132, 8.754, 5.72], [2.688, 8.373, 5.018], [1.707, 0.865, 11.641], [7.721, 10.191, 6.081], [7.197, 7.264, 12.134], [3.812, 10.216, 6.327], [1.936, 1.716, 5.838], [4.112, 2.556, 10.023], [5.991, 5.178, 13.14], [5.612, 3.394, 6.431], [0.353, 2.418, 7.928], [10.269, 0.332, 6.434], [8.254, 7.881, 8.255], [9.189, 2.817, 10.139], [8.756, 3.938, 7.69], [3.432, 5.638, 8.138], [9.342, 2.672, 8.521], [6.359, 7.375, 14.602], [4.027, 6.376, 11.753], [6.648, 2.198, 10.131], [4.856, 5.022, 11.961], [5.545, 4.548, 10.571], [9.308, 8.692, 11.707], [1.769, 6.3, 10.116], [0.407, 1.832, 6.389], [3.043, 1.366, 8.107], [9.001, 9.326, 8.238], [4.945, 4.82, 6.008], [0.233, 7.231, 5.339], [2.133, 8.014, 12.315], [9.237, 6.753, 5.778], [3.389, 7.941, 9.698], [8.638, 3.799, 6.063], [2.546, 6.866, 8.763], [3.883, 5.871, 6.583], [1.753, 7.31, 5.865], [2.798, 7.25, 11.093], [2.891, 4.362, 13.928], [1.406, 4.892, 13.596], [9.83, 2.774, 5.562], [2.514, 5.866, 5.688], [5.71, 3.415, 8.036], [8.897, 10.347, 13.829], [2.666, 1.358, 14.673], [7.04, 8.724, 5.862], [7.905, 2.966, 12.41], [2.824, 0.195, 10.614], [8.46, 1.379, 8.043], [5.512, 3.216, 9.632], [1.403, 1.04, 15.662], [4.424, 7.41, 6.608], [8.542, 7.362, 11.231], [5.634, 8.903, 5.057], [7.949, 2.106, 11.063], [9.278, 10.198, 12.279], [9.16, 6.843, 7.401], [8.917, 5.226, 5.35], [2.894, 1.582, 9.7], [7.954, 7.433, 9.73], [3.354, 1.25, 6.539], [6.888, 8.104, 7.383], [9.47, 6.081, 11.364], [7.098, 3.296, 5.766], [4.581, 2.198, 6.027], [8.854, 0.055, 7.193], [1.605, 2.187, 10.601], [8.261, 0.556, 11.329], [1.863, 7.658, 7.485], [0.267, 0.256, 11.908], [3.824, 3.952, 12.652], [7.027, 6.432, 13.492], [8.114, 7.74, 5.115], [9.207, 1.523, 23.928], [6.823, 1.536, 18.377], [8.127, 4.968, 20.301], [6.398, 1.521, 23.978], [9.208, 5.025, 23.926], [8.145, 8.507, 20.265], [1.468, 3.272, 22.166], [3.963, 8.522, 23.929], [5.403, 8.52, 20.041], [0.135, 2.739, 17.99], [1.571, 8.567, 18.77], [0.002, 10.27, 23.555], [8.158, 6.664, 18.407], [4.186, 3.28, 19.774], [3.958, 1.528, 23.924], [5.361, 5.023, 20.014], [7.836, 1.522, 22.455], [5.362, 1.477, 19.894], [3.999, 6.771, 21.969], [0.062, 8.264, 15.595], [9.214, 8.524, 23.929], [8.104, 1.546, 20.27], [2.86, 5.074, 20.255], [3.955, 5.025, 23.93], [6.397, 5.021, 23.979], [3.993, 3.279, 21.969], [6.823, 4.92, 18.56], [5.252, 6.772, 23.555], [6.955, 8.532, 18.567], [2.587, 5.023, 22.453], [9.444, 3.178, 19.793], [9.508, 6.743, 19.902], [4.262, 6.772, 19.844], [6.718, 3.272, 22.165], [0.005, 6.772, 23.55], [3.555, 5.504, 14.846], [2.867, 8.49, 20.324], [8.193, 10.356, 18.398], [0.194, 1.486, 20.172], [9.244, 3.271, 21.971], [1.6, 5.194, 18.453], [1.592, 1.446, 18.702], [7.835, 5.022, 22.455], [4.314, 10.245, 19.808], [9.247, 10.271, 21.971], [1.149, 5.023, 23.976], [5.622, 6.813, 18.186], [9.504, 10.295, 19.912], [1.148, 1.521, 23.982], [6.404, 8.524, 23.98], [6.722, 10.271, 22.163], [5.248, 3.272, 23.553], [7.658, 8.584, 16.615], [5.644, 10.137, 18.061], [6.723, 6.774, 22.168], [5.255, 10.27, 23.553], [1.471, 10.273, 22.167], [3.998, 10.269, 21.972], [0.349, 10.22, 18.235], [9.248, 6.774, 21.969], [2.867, 6.838, 18.291], [2.59, 8.523, 22.455], [2.584, 1.523, 22.456], [2.871, 1.549, 20.302], [0.114, 4.924, 19.79], [1.474, 6.774, 22.161], [0.307, 6.994, 18.312], [10.498, 3.271, 23.555], [2.318, 1.171, 13.094], [7.84, 8.522, 22.456], [1.155, 8.521, 23.978], [2.656, 3.293, 18.331], [3.889, 8.232, 15.664], [0.17, 8.57, 20.222], [7.086, 1.342, 16.31], [7.272, 3.249, 14.862], [9.449, 3.226, 14.725], [8.373, 5.681, 14.014], [2.023, 7.495, 14.54], [9.119, 6.588, 16.202], [8.075, 3.262, 18.308], [4.097, 0.773, 14.991], [9.955, 4.284, 12.406], [9.441, 10.25, 16.072], [5.06, 6.416, 16.064], [0.917, 5.228, 16.559], [5.537, 3.278, 18.19], [6.89, 5.067, 16.454], [0.65, 3.223, 15.908], [2.723, 3.025, 14.861], [2.85, 10.256, 18.398], [5.643, 9.78, 15.566]]}, "structure_after_r2SCAN": {"cell_angstrom": [10.5, 10.5, 29.0], "elements": "Si O Si O O O O O O Si O O Si O O O Si O O O Si O O O Si O O O O O Si O Si Si Si Si Si Si O O O O O Si Si O O O Si O O Si O Si Si O O Si O Si O O O O Si O O O O O Si O O Hf O O O O O O O O Hf Hf O Hf O O Hf O O O O O O O O O Hf Hf Hf Hf Hf Hf Hf O Hf O O O O O Hf Hf Hf Hf O O O Hf O O O Hf O O O Hf O O O O O Hf Hf O O O O Hf O Hf O O O O O Nd O O Nd Nd O O Nd Nd Dy O O O Dy O O Nd", "tags": "00101001100001000111111100000101000011100011011011010110011001000110111021122122111211212121211222121211122111121121221122221122221212211212122111111111111111111111", "positions_angstrom": [[4.132, 8.754, 5.72], [2.688, 8.373, 5.018], [1.897, 0.812, 11.679], [7.721, 10.191, 6.081], [7.457, 7.415, 12.184], [3.812, 10.216, 6.327], [1.936, 1.716, 5.838], [4.207, 2.529, 10.012], [6.221, 5.164, 12.912], [5.612, 3.394, 6.431], [0.353, 2.418, 7.928], [10.269, 0.332, 6.434], [8.254, 7.881, 8.255], [9.229, 2.797, 10.146], [8.756, 3.938, 7.69], [3.432, 5.638, 8.138], [9.342, 2.672, 8.521], [6.375, 7.187, 14.508], [4.271, 6.504, 11.636], [6.708, 2.145, 10.148], [5.042, 5.101, 11.786], [5.701, 4.594, 10.403], [9.622, 8.624, 11.434], [1.9, 6.402, 10.199], [0.407, 1.832, 6.389], [3.043, 1.366, 8.107], [9.001, 9.326, 8.238], [4.945, 4.82, 6.008], [0.233, 7.231, 5.339], [2.467, 8.289, 12.163], [9.237, 6.753, 5.778], [3.515, 7.975, 9.531], [8.638, 3.799, 6.063], [2.546, 6.866, 8.763], [3.883, 5.871, 6.583], [1.753, 7.31, 5.865], [3.045, 7.393, 10.995], [3.061, 4.2, 13.654], [1.489, 4.168, 13.39], [9.83, 2.774, 5.562], [2.514, 5.866, 5.688], [5.71, 3.415, 8.036], [9.018, 10.078, 13.663], [3.335, 1.28, 14.574], [7.04, 8.724, 5.862], [8.015, 2.733, 12.445], [2.967, 0.162, 10.598], [8.46, 1.379, 8.043], [5.598, 3.188, 9.615], [2.26, 0.929, 15.775], [4.424, 7.41, 6.608], [8.712, 7.317, 11.145], [5.634, 8.903, 5.057], [8.033, 1.98, 11.029], [9.463, 10.07, 12.127], [9.16, 6.843, 7.401], [8.917, 5.226, 5.35], [2.983, 1.563, 9.708], [7.95, 7.414, 9.721], [3.354, 1.25, 6.539], [6.888, 8.104, 7.383], [9.549, 5.976, 11.201], [7.098, 3.296, 5.766], [4.581, 2.198, 6.027], [8.854, 0.055, 7.193], [1.734, 2.15, 10.668], [8.43, 0.436, 11.19], [1.863, 7.658, 7.485], [0.433, 0.262, 11.983], [3.983, 3.996, 12.343], [7.214, 6.392, 13.4], [8.114, 7.74, 5.115], [9.759, 1.034, 23.517], [7.371, 1.049, 18.127], [8.654, 4.505, 19.893], [6.95, 1.032, 23.568], [9.76, 4.536, 23.515], [8.697, 7.975, 19.869], [2.02, 2.783, 21.756], [4.516, 8.032, 23.518], [5.935, 8.045, 19.697], [0.799, 2.566, 17.661], [2.105, 8.096, 18.297], [0.554, 9.781, 23.144], [8.715, 6.137, 17.958], [4.732, 2.769, 19.398], [4.51, 1.039, 23.513], [5.888, 4.529, 19.596], [8.388, 1.033, 22.044], [5.912, 0.968, 19.602], [4.551, 6.282, 21.559], [0.48, 7.847, 15.316], [9.766, 8.034, 23.518], [8.662, 1.093, 19.874], [3.381, 4.587, 19.875], [4.507, 4.536, 23.519], [6.949, 4.532, 23.569], [4.545, 2.79, 21.558], [7.302, 4.448, 18.139], [5.804, 6.283, 23.144], [7.471, 8.021, 18.226], [3.139, 4.534, 22.042], [9.998, 2.752, 19.386], [10.051, 6.265, 19.499], [4.772, 6.275, 19.451], [7.27, 2.783, 21.755], [0.557, 6.283, 23.14], [3.529, 5.534, 14.433], [3.391, 7.96, 19.868], [8.724, 9.847, 18.067], [0.737, 1.035, 19.638], [9.796, 2.782, 21.561], [2.081, 4.585, 18.089], [2.186, 1.012, 18.143], [8.387, 4.533, 22.044], [4.829, 9.757, 19.424], [9.799, 9.782, 21.56], [1.701, 4.534, 23.566], [6.16, 6.383, 17.86], [10.107, 9.842, 19.504], [1.7, 1.032, 23.572], [6.956, 8.034, 23.57], [7.274, 9.782, 21.752], [5.8, 2.783, 23.142], [8.117, 8.117, 16.247], [6.176, 9.67, 17.736], [7.275, 6.284, 21.758], [5.807, 9.781, 23.142], [2.023, 9.784, 21.756], [4.55, 9.78, 21.561], [0.875, 9.75, 17.75], [9.8, 6.284, 21.558], [3.48, 6.197, 17.798], [3.143, 8.034, 22.044], [3.136, 1.034, 22.045], [3.396, 1.071, 19.853], [0.657, 4.473, 19.505], [2.026, 6.285, 21.75], [0.895, 6.481, 17.968], [11.05, 2.782, 23.144], [2.561, 1.027, 13.148], [8.392, 8.033, 22.045], [1.707, 8.032, 23.567], [3.31, 2.839, 17.92], [4.186, 8.084, 15.66], [0.734, 8.135, 19.786], [7.622, 0.806, 16.048], [7.45, 2.751, 14.823], [9.59, 3.344, 14.71], [8.612, 5.708, 13.838], [2.474, 7.639, 14.296], [9.733, 6.021, 15.862], [8.622, 2.81, 17.883], [4.8, 0.696, 14.632], [9.905, 4.197, 12.373], [9.683, 9.692, 15.848], [5.125, 6.058, 15.908], [1.322, 4.791, 16.194], [6.106, 2.71, 17.843], [6.977, 4.609, 16.089], [0.994, 2.88, 15.452], [3.346, 2.948, 14.681], [3.386, 9.779, 18.01], [6.067, 9.418, 15.371]]}, "notes_on_the_results": {"known_limit": "Where our DFT code holds a lanthanide's 4f shell in the core, it uses pslibrary's PAW files with an added f projector. That projector was set by agreement with VASP, so a repeat in VASP isn't wholly independent. "}, "run_times": ["melt and quench of 2 cells with the learned potential PET-MAD, 64 runs (164 atoms): 2,217 to 6,336 s each on 4 vCPUs (AMD EPYC, Intel Xeon).", "r²SCAN relaxation in our DFT code, 128 runs (164 atoms): 153 to 1,060 s each on 16 vCPUs (AMD EPYC, Intel Xeon).", "HSE06 single point in our DFT code, 4 runs (164 atoms): 430 to 1,171 s each on 16 vCPUs (AMD EPYC, Intel Xeon)."]}